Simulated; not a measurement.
{"defect": "a vacancy of Si", "place": "0.4 Å into the Si from interface 1, the upper (001) face of Si under HfSiO₄", "stack": "HfSiO₄ on Si(001)", "series": ["the Si vacancy in a stack of HfSiO₄ on Si(001), by its depth at interface 1, the upper (001) face of Si under HfSiO₄"], "model": "The clean cell has 234 atoms and is 10.9 × 10.9 Å in the plane. It repeats 17 Å of Si and 16 Å of amorphous HfSiO₄, with no vacuum. The cell is a periodic stack of 17 Å of Si(001), at its own r²SCAN lattice in the plane, and 16 Å of amorphous HfSiO₄, of about 5.5 g/cm³. The channel's two faces have 24 Si–O and 4 Si–H bonds, and 2 Si–Si between their own atoms. The film has just enough oxygen to close every shell. The learned potentials NEP89 and PET-MAD melted the film and cooled it over about 160 ps, with restraints that kept the faces' chosen bonds, the layers and a small dipole, and kept it from crystallising. It was chosen from several such quenches for a clean gap and a weak field in the channel, in r²SCAN. r²SCAN made and undid 24 defects in it, to let it settle, and relaxed its atoms and its period. A real interface has many local structures, and this is only one model.", "method": "Plane-wave PAW DFT in our DFT code, with waves that fade out about a cutoff of 510 eV and end at 561, the one k-point (¼, ¼, ¼) and 0.01 eV of Gaussian smearing. The meta-GGA r²SCAN and the screened hybrid HSE06 each relaxed all the atoms, at a fixed lattice. The learned potential PET-MAD, which knows no charge, relaxed 116 starts near this site and proposed 26 forms. Rough neutral single points, and then the relaxed states' orbitals, suggested which charges could be stable with the Fermi level between about -1.6 and 2.7 eV on HSE06's scale below. No charge past ±4 was tried, nor past ±2 in a cell that differs from the clean one only by an O atom or an added H. r²SCAN relaxed the likeliest forms, and some that were built by rule, with the charge 0, −1, −2, −3 or −4. In each charge that it held, it also relaxed any new form among the lowest two that another learned potential found from those forms and 32 or more distortions. That search had two rounds, whose starts and forms are counted together, repeats included. The second had more and other distortions, and handed up to twice as many forms to r²SCAN. In the end each charge's Gaussian was moved across the layers from the defect's centre, by its fitted dipole over that charge and by 4 Å at most. The dipole was fitted again there, and that correction is the one used unless it gave a lower energy. The forms were then ranked again. HSE06 relaxed the lowest of them and further starts, with the charge 0, −1 or −2. Each charge's lowest state was then solved again, in every functional, with a free spin and a search for lower electronic states. A charge counts only if it stays at the defect. Its periodic images are removed by this study's own solution of Komsa and Pasquarello's model, with a Gaussian charge and a fitted dipole between layers of calculated permittivity, lined up at the far atoms. As a check, HSE06 relaxed each state again in a cell of twice the area, without that search. A layer's band edges are calculated apart, in the same functional on a k-mesh, and lined up by the potential at its inner atoms. They are the bulk material's, and lack a thin layer's confinement, though a monolayer's are those of the lone sheet. A crystal's have r²SCAN's shift from spin–orbit coupling, which nothing else has, and a glass's lie in the tails of its bands. No energy has vibrations or temperature.", "known_errors": "Against 10 measured levels of dangling bonds at Si and SiC under SiO₂, HSE06 was 0.58 eV off on average (28% of the gap). That failed our check, as it did no better between like cases than predicting no change. On Si its +1/0 levels were on average 0.31 eV too low (28%), and its 0/−1 levels 0.13 eV too high (12%). On SiC those of a C adatom over a second-layer C, which may not be the measured centre, were 2.01 eV too high (62%). Against 46 measured levels of main-group defects in bulk crystals, placed in the middle of such stacks' channels, HSE06 gave a value for 43, and was 0.13 eV off on average (7% of the gap). That missed our marks, but beat predicting no change between like cases. Against 24 measured levels of transition metals placed likewise, HSE06 was 0.18 eV off on average (13% of the gap). That passed our check. Against 9 measured levels in insulators, which are less surely assigned, HSE06 gave a value for 7, and was 0.54 eV off on average (8% of the insulator's calculated gap), mostly too low. That missed our marks, but beat predicting no change between like cases. Against 36 measured valence offsets at insulators, HSE06 was 0.73 eV off on average (36% of their size), mostly too low. That missed our marks, but beat predicting no change between like cases. HSE06's isotropic hyperfine couplings were a median of 22% from 9 measured ones. That missed our marks, but beat predicting no change between like cases. A 4×4 k-mesh moved r²SCAN's formation energies of seven defects by up to 0.03 eV (about 1%) in a stack on Si that is 12 Å wide, and a Si vacancy's by 0.18 eV (about 5%) in one of 11 Å. The search for forms had one round unless the method says two, and it can miss a lower one, above all in a glass. After one round, a harder search put some charge over 0.1 eV lower in r²SCAN in 18 of 70 random defects, by 0.55 eV on average (19% of those formation energies) and up to 1.3. After two, a third round did so in 8 of 50 others, by 0.47 eV on average (23% of those formation energies) and up to 1.0. A state with fewer than two unpaired electrons had our DFT code's light search for lower electronic states, and its standard one lowered none of 180 such states. In 139 defects, VASP's r²SCAN levels on the same structures differed by 0.02 eV on average (0.8% of the first layer's HSE06 gap).", "notes": ["In HSE06 these atoms have left their sites in the clean stack, by up to 2.5 Å: in charge 0, −1 and −2, O112 and Si219. The energies and levels of such a charge include that rearrangement.", "In charge −2 the atoms ended in different forms in HSE06 and r²SCAN, so part of their difference is one of structure.", "A cell of twice the area moves HSE06's energy of charge 0 by +0.21 eV and −2 by +0.31 eV, so the values aren't converged to better than that.", "In a cell of twice the area, charge −1 and −2 relaxed to other bonds, which is part of its change there.", "At a level outside the gap of Si, one of the two charges would in time give its carrier to those bands. It stays at the defect here, since this thin cell's gap is wider or its own atoms hold it."], "conventions": "Edges, levels and orbitals count from each functional's own valence edge of Si, where that layer comes nearest to the defect. A formation energy has the Fermi level there, and exchanges atoms with Si. A solid element has its r²SCAN structure, a dense k-mesh, and no spin unless it's Cr, Mn, Fe, Co or Ni. Atoms keep their numbers in the clean stack. The near atoms' places count from the defect's centre, with z across the layers. Each is at its periodic image nearest that, so a bond may cross the cell's edge. An IAO charge is an atom's charge in our DFT code's intrinsic atomic orbitals. A distortion includes any shift of whole layers against each other, which so small a cell can exaggerate.", "the_site_in_the_clean_stack_in_HSE06": {"atoms": [{"atom": "Si101", "bonds_angstrom": ["O 1.644", "O 1.703", "Si 2.332", "Si 2.372"], "bond_angles_degrees": [102.9, 103.9, 104.5, 109.5, 115.8, 119.4], "iao_charge": 1.02}], "distances_between_its_neighbours_angstrom": [2.62, 3.16, 3.25, 3.32, 3.49, 3.98]}, "band_edges_eV": {"HSE06": {"Si": {"valence": 0.0, "conduction": 1.13}, "amorphous HfSiO₄": {"valence": -2.76, "conduction": 3.14}}, "HISS": {"Si": {"valence": 0.0, "conduction": 1.41}, "amorphous HfSiO₄": {"valence": -3.16, "conduction": 3.57}}, "TASK": {"Si": {"valence": 0.0, "conduction": 1.0}, "amorphous HfSiO₄": {"valence": -2.51, "conduction": 3.21}}, "r²SCAN": {"Si": {"valence": 0.0, "conduction": 0.76}, "amorphous HfSiO₄": {"valence": -2.22, "conduction": 2.53}}, "G₀W₀ from HSE06, in the bulk crystal, on HSE06's scale, with no like correction to the defect's levels": {"known_error": "G₀W₀'s edges aren't shown to be better than the hybrids'. It has no vertex terms or vibrations, its gap of Si is 1.41 eV, or 26% over the 1.12 measured at room temperature, and a start from r²SCAN made seven crystals' gaps 6 to 15% narrower.", "Si": {"valence": -0.55}}}, "lowest held charges as the Fermi level rises through the gap of Si": {"HSE06": ["0"], "HISS": ["0"], "r²SCAN": ["0"]}, "charge_transition_levels": [{"charges": "0/−1", "eV": {"HSE06": 1.66, "HISS": 1.87, "TASK": 1.24, "r²SCAN": 1.19}, "against Si": {"over the conduction edge": ["HSE06", "HISS", "TASK", "r²SCAN"]}, "in_HSE06": {"both_charges_can_be_the_lowest": false, "mass_weighted_distortion_angstrom_root_u": 20.4, "note": "The two charges differ in their bonds, so the distortion and any relaxation energy include that rebonding, which may have a barrier.", "from the edges of Si, eV": {"over_valence": 1.66, "under_conduction": -0.53}, "from the edges of amorphous HfSiO₄, eV": {"over_valence": 4.42, "under_conduction": 1.48}, "eV in a cell of twice the area": 1.49}}, {"charges": "0/−2", "eV": {"HSE06": 1.22, "HISS": 1.51, "TASK": 0.94, "r²SCAN": 0.9}, "against Si": {"over the conduction edge": ["HSE06", "HISS", "r²SCAN"], "in the gap": ["TASK"]}, "in_HSE06": {"both_charges_can_be_the_lowest": true, "mass_weighted_distortion_angstrom_root_u": 20.5, "note": "The two charges differ in their bonds, so the distortion and any relaxation energy include that rebonding, which may have a barrier.", "from the edges of Si, eV": {"over_valence": 1.22, "under_conduction": -0.09}, "from the edges of amorphous HfSiO₄, eV": {"over_valence": 3.98, "under_conduction": 1.92}, "eV in a cell of twice the area": 1.26}}, {"charges": "−1/−2", "eV": {"r²SCAN": 0.6}, "against Si": {"in the gap": ["HSE06", "HISS", "TASK", "r²SCAN"]}, "in_HSE06": {"both_charges_can_be_the_lowest": false, "mass_weighted_distortion_angstrom_root_u": 7.1, "from the edges of Si, eV": {"under_conduction": 0.35}, "from the edges of amorphous HfSiO₄, eV": {"over_valence": 3.54, "under_conduction": 2.36}, "at the fixed atoms of charge −1": {"relaxation_energy_eV": 0.51}, "at the fixed atoms of charge −2": {"relaxation_energy_eV": 0.29}, "eV in a cell of twice the area": 1.04}}], "U = E(q+1) + E(q−1) − 2E(q), in eV, by q": {"−1": {"r²SCAN": -0.59}}, "charge_states": [{"charge": "0", "formation_energy_eV": {"HSE06": 2.24, "HISS": 2.5, "r²SCAN": 2.3}, "in_HSE06": {"net_spin_moment_mu_B": 0, "atoms": [{"atom": "O112", "bonds_angstrom": {"Si98": 1.638, "Si90": 1.666}, "bond_angles_degrees": [140.8], "iao_charge": -0.89, "iao_charge_in_the_clean_stack": -0.89}, {"atom": "O105", "bonds_angstrom": {"Si100": 1.663, "Hf196": 1.996}, "bond_angles_degrees": [105.7], "iao_charge": -0.83, "iao_charge_in_the_clean_stack": -0.87}, {"atom": "Si90", "bonds_angstrom": {"O112": 1.666, "Si85": 2.384, "Si82": 2.392}, "bond_angles_degrees": [103.9, 106.8, 107.5], "iao_charge": 0.6, "iao_charge_in_the_clean_stack": -0.18}, {"atom": "Si95", "bonds_angstrom": {"Si87": 2.375, "Si86": 2.4, "Si104": 2.616}, "bond_angles_degrees": [88.4, 103.5, 111.9], "iao_charge": -0.05, "iao_charge_in_the_clean_stack": -0.12}, {"atom": "Si98", "bonds_angstrom": {"O109": 1.613, "O112": 1.638, "O107": 1.649, "Si89": 2.42}, "bond_angles_degrees": [99.8, 108.0, 108.9, 110.1, 110.4, 118.0], "iao_charge": 1.43, "iao_charge_in_the_clean_stack": 1.04}, {"atom": "Si219", "bonds_angstrom": {"O215": 1.606, "O133": 1.614, "O220": 1.632, "O221": 1.71}, "bond_angles_degrees": [98.0, 104.7, 108.7, 111.7, 113.6, 119.9], "iao_charge": 1.76, "iao_charge_in_the_clean_stack": 1.78}], "distances_across_the_defect_angstrom": {"O112–Si90": 1.67, "Si90–Si95": 2.78, "O112–O105": 3.03, "O105–Si90": 3.09, "O105–Si95": 3.26, "O112–Si95": 4.04}, "new_bonds_angstrom": {"Si90–O112": 1.67, "Si98–O112": 1.64, "Hf152–O212": 2.56, "Si219–O221": 1.71}, "broken_bonds_angstrom": {"Si90–Si98": 3.11, "O112–Si219": 4.33}, "largest_move_of_a_host_atom_angstrom": {"within 5 Å": 2.49, "beyond": 0.4}, "included_correction_for_periodic_images_eV": -0.06, "near_atoms_angstrom": {"O105": [-1.2, -1.14], "Si90": [-0.59, 0.97, -1.44], "Si95": [1.34, -1.03, -1.32], "O112": [-1.36, 1.75, -0.18], "Si100": [-2.14, -2.25, -0.07], "Hf196": [-1.73, -1.25, 2.65], "Si82": [-2.27, 0.04, -2.85], "Si98": [-2.79, 2.44, 0.19], "O133": [0.28, -0.09, 3.78], "Si87": [0.31, -2.58, -2.79], "O220": [-1.91, 0.85, 3.2], "Si104": [2.33, -3.06, 0.01], "Si85": [0.44, 2.74, -2.67], "Si86": [2.99, 0.03, -2.69], "O113": [3.23, 2.18, 1.27], "O107": [-3.89, 1.24, 0.44], "O111": [-2.93, -2.68, 1.33], "Si219": [-0.58, 1.25, 4.05], "O109": [-2.74, 3.07, 1.67], "O215": [0.03, 2.69, 3.65], "Si89": [-3.73, 4.04, -1.37], "O221": [1.41, 5.7]}}, "change of HSE06's formation energy in a cell of twice the area, eV": 0.21, "higher_forms_without_the_electronic_search": {"r²SCAN": [{"eV_higher": 0.71, "net_spin_moment_mu_B": 0, "new_bonds_angstrom": {"Si89–O112": 1.65, "Si98–O112": 1.61, "Si219–O221": 1.71}, "broken_bonds_angstrom": {"Si89–Si98": 3.2, "O112–Si219": 5.79}}, {"eV_higher": 0.91, "net_spin_moment_mu_B": 0, "new_bonds_angstrom": {"Si90–O112": 1.74, "Si95–O105": 1.7, "Hf193–O209": 2.37}, "broken_bonds_angstrom": {"O105–Hf196": 4.11, "O111–Hf178": 3.62}}, {"eV_higher": 1.04, "net_spin_moment_mu_B": 0, "new_bonds_angstrom": {"Si90–O112": 1.7, "Hf193–O209": 2.45}}, {"eV_higher": 1.47, "net_spin_moment_mu_B": 0, "new_bonds_angstrom": {"Si82–Si98": 2.45, "Si90–Si95": 2.63, "Si90–O109": 1.66, "Si90–O112": 1.66}, "broken_bonds_angstrom": {"Si82–Si90": 3.72, "Si90–Si98": 3.04, "O109–Hf172": 3.98, "Hf178–O192": 2.84}}]}}, {"charge": "−1", "formation_energy_eV": {"HSE06": 3.89, "HISS": 4.38, "r²SCAN": 3.49}, "in_HSE06": {"net_spin_moment_mu_B": 1, "atoms": [{"atom": "O112", "bonds_angstrom": {"Si219": 1.623, "Si90": 1.714}, "bond_angles_degrees": [124.3], "iao_charge": -0.87, "iao_charge_in_the_clean_stack": -0.89}, {"atom": "O105", "bonds_angstrom": {"Si100": 1.624, "Hf196": 2.03}, "bond_angles_degrees": [124.4], "iao_charge_in_the_clean_stack": -0.87}, {"atom": "Si90", "bonds_angstrom": {"O112": 1.714, "Si98": 2.351, "Si85": 2.386, "Si82": 2.442}, "bond_angles_degrees": [90.6, 99.9, 102.2, 110.3, 121.5, 133.6], "iao_charge": 0.46, "iao_charge_in_the_clean_stack": -0.18}, {"atom": "Si95", "bonds_angstrom": {"Si87": 2.345, "Si86": 2.38, "Si104": 2.39}, "bond_angles_degrees": [96.8, 103.7, 127.7], "iao_charge": -0.07, "iao_charge_in_the_clean_stack": -0.12}, {"atom": "O111", "bonds_angstrom": {"Si100": 1.602, "Hf178": 1.957}, "bond_angles_degrees": [148.3], "iao_charge": -0.84, "iao_charge_in_the_clean_stack": -0.84}, {"atom": "Hf196", "bonds_angstrom": {"O133": 1.932, "O209": 2.01, "O105": 2.03, "O192": 2.169, "O220": 2.186, "O147": 2.296}, "iao_charge": 1.63, "iao_charge_in_the_clean_stack": 1.66}, {"atom": "O133", "bonds_angstrom": {"Si156": 1.629, "Hf196": 1.932}, "bond_angles_degrees": [151.4], "iao_charge": -0.81, "iao_charge_in_the_clean_stack": -0.87}, {"atom": "Si219", "bonds_angstrom": {"O215": 1.619, "O112": 1.623, "O220": 1.648, "O109": 1.694}, "bond_angles_degrees": [95.5, 106.3, 107.2, 110.4, 115.3, 118.9], "iao_charge": 1.78, "iao_charge_in_the_clean_stack": 1.78}], "distances_across_the_defect_angstrom": {"O112–Si90": 1.71, "O112–O105": 3.04, "O105–Si95": 3.68, "O105–Si90": 3.72, "O112–Si95": 3.91, "Si90–Si95": 4.12}, "new_bonds_angstrom": {"Si90–O112": 1.71, "O109–Si219": 1.69, "Hf152–O212": 2.58, "Hf193–O209": 2.45}, "broken_bonds_angstrom": {"O111–Hf196": 3.16, "O133–Si219": 3.3}, "largest_move_of_a_host_atom_angstrom": {"within 5 Å": 1.62, "beyond": 0.47}, "hirshfeld_spins": {"Si95": 0.53}, "hyperfine_couplings_MHz": [{"atom": "Si95", "isotope": "Si-29", "isotropic": -229.1, "principal_values": [-358.4, -165.9, -162.9]}, {"atom": "Si80", "isotope": "Si-29", "isotropic": -26.8, "principal_values": [-38.0, -21.5, -21.0]}, {"atom": "Si96", "isotope": "Si-29", "isotropic": -19.4, "principal_values": [-29.8, -15.2, -13.4]}, {"atom": "Si86", "isotope": "Si-29", "isotropic": -15.7, "principal_values": [-21.7, -14.0, -11.5]}], "localised_orbitals": [{"eV": 0.12, "spin": "up", "filling": 1.0, "share_on_the_near_atoms": 0.45, "largest_shares": {"Si95": 0.24, "Si96": 0.06, "Si104": 0.05, "Si99": 0.04}}, {"eV": 1.33, "spin": "down", "filling": 0.0, "share_on_the_near_atoms": 0.58, "largest_shares": {"Si95": 0.32}}], "included_correction_for_periodic_images_eV": 0.07, "near_atoms_angstrom": {"O112": [-0.38, 1.49, 0.45], "O105": [-1.17, -1.38, 1.07], "Si90": [-1.12, 1.65, -1.08], "Si95": [1.68, -1.36, -1.26], "Si219": [2.03, 1.84], "Si100": [-2.07, -2.39, 0.17], "O220": [-1.93, 0.94, 2.67], "Si82": [-2.25, 0.09, -2.58], "Hf196": [-1.39, -1.14, 3.07], "O133": [0.34, -0.43, 3.57], "Si87": [0.38, -2.6, -2.77], "Si85": [0.3, 2.85, -2.58], "Si104": [2.41, -3.21, 0.07], "Si86": [3.0, 0.03, -2.67], "Si98": [-2.99, 2.68, -0.09], "O215": [-0.07, 2.87, 2.85], "O113": [3.23, 2.11, 1.23], "O109": [-2.3, 3.04, 1.41], "O107": [-4.08, 1.56, 0.5], "O111": [-2.79, -3.32, 1.26], "Si156": [1.66, -0.41, 4.53], "O192": [-3.53, -1.48, 3.14], "O209": [-1.06, -2.94, 3.9], "O147": [-1.83, -0.87, 5.31], "Hf178": [-4.3, -3.6, 2.47]}}, "change of HSE06's formation energy in a cell of twice the area, eV": 0.05, "higher_forms_without_the_electronic_search": {"HSE06": [{"eV_higher": 0.05, "net_spin_moment_mu_B": 1, "new_bonds_angstrom": {"Si90–O112": 1.71, "Hf193–O209": 2.44}}, {"eV_higher": 0.16, "net_spin_moment_mu_B": 1, "new_bonds_angstrom": {"Si90–O112": 1.68, "Si98–O112": 1.63, "Hf152–O212": 2.52, "Si219–O221": 1.71}, "broken_bonds_angstrom": {"Si90–Si98": 3.11, "O112–Si219": 4.34}}], "r²SCAN": [{"eV_higher": 0.08, "net_spin_moment_mu_B": 1, "new_bonds_angstrom": {"Si90–O112": 1.72, "O109–Si219": 1.7, "Hf152–O212": 2.58, "Hf193–O209": 2.42}, "broken_bonds_angstrom": {"O111–Hf196": 3.1, "O133–Si219": 3.27}}, {"eV_higher": 0.12, "net_spin_moment_mu_B": 1, "new_bonds_angstrom": {"Si90–O112": 1.73}, "broken_bonds_angstrom": {"O111–Hf196": 3.24}}, {"eV_higher": 0.28, "net_spin_moment_mu_B": 1, "new_bonds_angstrom": {"Si90–O112": 1.66, "Si98–O112": 1.65}, "broken_bonds_angstrom": {"Si90–Si98": 3.14, "O112–Si219": 3.23}}, {"eV_higher": 0.48, "net_spin_moment_mu_B": 1, "new_bonds_angstrom": {"Si90–O112": 1.72, "O154–Si219": 1.61, "Hf193–O209": 2.32}, "broken_bonds_angstrom": {"Si82–Si90": 2.7, "O154–Si156": 2.55, "Si219–O220": 2.97}}, {"net_spin_moment_mu_B": 1, "new_bonds_angstrom": {"Si89–O112": 1.64, "Si98–O112": 1.61, "Si219–O221": 1.72}, "broken_bonds_angstrom": {"Si89–Si98": 3.2, "O112–Si219": 5.78}}, {"eV_higher": 1.06, "net_spin_moment_mu_B": 1, "new_bonds_angstrom": {"Si90–O112": 1.75, "Si95–O105": 1.81, "Hf193–O209": 2.44}, "broken_bonds_angstrom": {"Si86–Si95": 2.72, "O105–Hf196": 3.27}}]}}, {"charge": "−2", "formation_energy_eV": {"HSE06": 4.68, "HISS": 5.52, "r²SCAN": 4.09}, "in_HSE06": {"net_spin_moment_mu_B": 0, "atoms": [{"atom": "O112", "bonds_angstrom": {"Si219": 1.614, "Si90": 1.725}, "bond_angles_degrees": [124.6], "iao_charge": -0.87, "iao_charge_in_the_clean_stack": -0.89}, {"atom": "O105", "bonds_angstrom": {"Si100": 1.627, "Hf196": 1.995}, "bond_angles_degrees": [137.8], "iao_charge": -0.84, "iao_charge_in_the_clean_stack": -0.87}, {"atom": "Si90", "bonds_angstrom": {"O112": 1.725, "Si98": 2.361, "Si85": 2.386, "Si82": 2.44}, "bond_angles_degrees": [89.7, 98.1, 98.7, 112.4, 118.3, 139.5], "iao_charge": 0.46, "iao_charge_in_the_clean_stack": -0.18}, {"atom": "Si95", "bonds_angstrom": {"Si87": 2.359, "Si86": 2.397, "Si104": 2.438}, "bond_angles_degrees": [89.8, 97.3, 113.6], "iao_charge": -0.27, "iao_charge_in_the_clean_stack": -0.12}, {"atom": "O111", "bonds_angstrom": {"Si100": 1.611, "Hf178": 1.928}, "bond_angles_degrees": [158.7], "iao_charge": -0.83, "iao_charge_in_the_clean_stack": -0.84}, {"atom": "Hf196", "bonds_angstrom": {"O133": 1.948, "O105": 1.995, "O209": 2.032, "O192": 2.103, "O220": 2.171, "O147": 2.287}, "iao_charge": 1.62, "iao_charge_in_the_clean_stack": 1.66}, {"atom": "O133", "bonds_angstrom": {"Si156": 1.618, "Hf196": 1.948}, "bond_angles_degrees": [150.8], "iao_charge": -0.84, "iao_charge_in_the_clean_stack": -0.87}, {"atom": "Si219", "bonds_angstrom": {"O112": 1.614, "O215": 1.62, "O220": 1.65, "O109": 1.692}, "bond_angles_degrees": [95.0, 107.0, 107.6, 110.2, 115.0, 119.0], "iao_charge": 1.77, "iao_charge_in_the_clean_stack": 1.78}], "distances_across_the_defect_angstrom": {"O112–Si90": 1.72, "O112–O105": 3.28, "O112–Si95": 3.52, "O105–Si95": 3.62, "Si90–Si95": 3.66, "O105–Si90": 3.9}, "new_bonds_angstrom": {"Si90–O112": 1.72, "O109–Si219": 1.69, "Hf152–O212": 2.58, "Hf193–O209": 2.35}, "broken_bonds_angstrom": {"O111–Hf196": 3.57, "O133–Si219": 3.24}, "largest_move_of_a_host_atom_angstrom": {"within 5 Å": 1.58, "beyond": 0.81}, "localised_orbitals": [{"eV": 0.51, "spin": "both", "filling": 1.0, "share_on_the_near_atoms": 0.62, "largest_shares": {"Si95": 0.33, "Si104": 0.06, "Si86": 0.05}}], "included_correction_for_periodic_images_eV": 0.13, "near_atoms_angstrom": {"O112": [-0.32, 1.45, 0.52], "Si95": [1.44, -1.13, -1.11], "Si90": [-1.03, 1.57, -1.05], "O105": [-1.31, -1.61, 1.18], "Si219": [-1.0, 2.02, 1.87], "Si100": [-2.23, -2.35, 0.07], "O220": [-1.94, 0.94, 2.69], "Si82": [-2.19, 0.17, -2.68], "Hf196": [-1.44, -1.13, 3.12], "O133": [0.3, -0.4, 3.59], "Si87": [0.41, -2.56, -2.68], "Si85": [0.33, 2.82, -2.56], "Si104": [2.39, -3.08, 0.02], "Si98": [-2.92, 2.62, -0.11], "Si86": [2.96, -0.06, -2.63], "O113": [3.2, 2.08, 1.21], "O109": [-2.28, 3.02, 1.41], "O215": [-0.08, 2.87, 2.9], "O107": [-4.05, 1.56, 0.5], "O111": [-3.43, -3.05, 0.87], "Si156": [1.62, -0.38, 4.53], "O192": [-3.52, -1.44, 3.2], "O209": [-1.0, -2.91, 3.99], "O147": [-1.85, -0.85, 5.35], "Hf178": [-4.43, -3.74, 2.37]}}, "change of HSE06's formation energy in a cell of twice the area, eV": 0.31, "higher_forms_without_the_electronic_search": {"HSE06": [{"eV_higher": 0.12, "net_spin_moment_mu_B": 0, "new_bonds_angstrom": {"Si90–O112": 1.72, "Hf193–O209": 2.41}}], "r²SCAN": [{"eV_higher": 0.03, "net_spin_moment_mu_B": 0, "new_bonds_angstrom": {"Si90–O112": 1.75, "Hf193–O209": 2.39}, "broken_bonds_angstrom": {"O111–Hf196": 3.5}}, {"eV_higher": 0.67, "net_spin_moment_mu_B": 0, "new_bonds_angstrom": {"Si90–O112": 1.65, "Si98–O112": 1.64, "Hf193–O209": 2.4}, "broken_bonds_angstrom": {"Si90–Si98": 3.17, "O111–Hf196": 3.62, "O112–Si219": 3.17}}, {"eV_higher": 1.8, "net_spin_moment_mu_B": 0, "new_bonds_angstrom": {"Si89–O112": 1.64, "Si98–O112": 1.6, "Si219–O221": 1.72}, "broken_bonds_angstrom": {"Si89–Si98": 3.2, "O112–Si219": 5.79}}]}}], "charges_tried_and_not_held": {"r²SCAN": {"−3": "an electron lay in the stack's own empty states, wholly or in part", "−4": "an electron lay in the stack's own empty states, wholly or in part"}}, "agreement_of_the_functionals": {"formation_energies_of_one_sign": "3 of 3"}, "run_times": ["r²SCAN relaxation in our DFT code (234 atoms): 97 s on 16 vCPUs (AMD EPYC).", "search of the defect's forms with the learned potential PET-MAD, 2 runs (233 atoms): 810 to 1,031 s each on 16 vCPUs (AMD EPYC).", "r²SCAN single point with a search for lower states in our DFT code (234 atoms): 191 s on 16 vCPUs (AMD EPYC).", "r²SCAN rough single points on the proposed forms in our DFT code, 7 runs (233 atoms): 26 to 269 s each on 16 vCPUs (AMD EPYC, AMD EPYC 9755, Intel Xeon, Intel Xeon 6975P-C).", "r²SCAN relaxation in our DFT code, 34 runs (233 to 234 atoms): 12 to 30 s each on one H100.", "relaxations with a learned potential, and not DFT, 6 runs (233 atoms): 7 to 11 s each on one shared H100.", "r²SCAN single point with a search for lower states in our DFT code, 3 runs (233 atoms): 15 to 22 s each on one H100.", "HSE06 relaxation in our DFT code (234 atoms): 419 s on 16 vCPUs (AMD EPYC).", "HSE06 single point with a search for lower states in our DFT code (234 atoms): 46 s on one H200.", "HSE06 relaxation in our DFT code, 9 runs (233 to 467 atoms): 19 to 117 s each on one H100.", "HSE06 single point with a search for lower states in our DFT code, 6 runs (233 atoms): 42 to 64 s each on one H100.", "HISS single point with a search for lower states in our DFT code, 4 runs (233 to 234 atoms): 58 to 94 s each on one H100.", "TASK single point with a search for lower states in our DFT code, 3 runs (233 atoms): 15 to 28 s each on one H100.", "TASK single point with a search for lower states in our DFT code (234 atoms): 209 s on 16 vCPUs (AMD EPYC).", "HSE06 relaxation in our DFT code (468 atoms): 43 s on one H200."]}